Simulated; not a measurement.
{"film": "porous organosilicate glass (SiCOH) with two methyl groups to three Si", "gas": "NH₃", "method": "Plane-wave PAW DFT in VASP 6.6.1, at Γ, in fixed periodic cells with one neutral molecule or atom of the gas. The learned potential PET-MAD-S 1.6, with D3, proposed the sites and paths, and chose the optimiser's steps. Any structure here was then relaxed on r²SCAN+rVV10's own forces, with a cutoff of 400 eV and VASP's standard PAW datasets for most non-metals. Those settings also gave the vibrations, and leave multiple bonds such as N₂'s about 1% too long. Energies are single points at those structures, with more accurate datasets and a cutoff of 600 eV, in r²SCAN+rVV10, rev-vdW-DF2, PBE0-D3(BJ) and r²SCAN. The last lacks long-range dispersion, and any of them may prefer another site or path than the first's. Spin is assumed to be absent. Energies have no zero-point or thermal term, unless they say so.", "cells": "The film is modelled by 5 periodic cells, with no surface, which were chosen from 12 for a low energy and a wide gap. Each was built from chosen groups, with no dangling bond, by Wooten, Winer and Weaire's bond switching on our own rough springs, at a chosen 1.12 g/cm³ and around a pore about 1 nm wide, so its chemistry is assumed, and a deposited film has more defects. The learned potential PET-MAD-S 1.6 then relaxed each, with or without a brief anneal, and kept whichever of 50 or more local disturbances lowered it, and r²SCAN+rVV10 relaxed it to zero stress. This case tried 5 of them, with their atoms relaxed again in VASP.", "check_against_measurements": "This case has no verdict of its own. r²SCAN+rVV10's medians, with zero-point energy, were compared with measurements by marks that were set beforehand. For He, Ne, H₂, O₂, Ar and N₂ in plain, melt-quenched amorphous SiO₂ they're 0.07 eV from silica glass's heats of solution on average, and five bind too strongly. That passes the mark of 0.1 eV, but is 64% of their mean size, so it shows little more than that they're small. SiO₂ of ordinary density that was built by bond switching does the same.", "known_errors": "These are in r²SCAN+rVV10, with percentages of the values' mean size. A case's cells scatter by 0.12 eV (33%) on average, as a standard deviation, so a median of five is itself rough. In cells of 22 films, nearly all of light elements, eight k-points, relaxing at the final settings, or single points in a second code (our DFT code) each moved the value by at most 0.006 eV (under 2%) on average, as did eight copies of the cell with one molecule, in the learned potential. A harder search from another seed found a site more than 0.05 eV lower in 1 of 30 cells, by 0.38 eV (57% of that one).", "film_alone": {"atoms_in_a_cell": {"Si": 27, "C": 18, "O": 45, "H": 54}, "density_g_per_cm3": 1.32, "median_gap_at_Γ_eV": {"r²SCAN+rVV10": 6.24, "rev-vdW-DF2": 5.26, "PBE0-D3(BJ)": 7.77, "r²SCAN": 6.38}}, "definitions": "A cell's energy of solution is that of moving one molecule or atom from the vacuum to the lowest site found in that cell, and is negative where it binds. The gas has to stay whole, with no new covalent bond, though it may bind to a metal's ion, and H₂O, NH₃, HF and H₂ to any cation. The potential relaxed it from dozens of starts in each cell, and r²SCAN+rVV10 from the lowest few of those. A real film also has rare sites that cells so small lack, which could hold the first of a gas more tightly. The gas's vibrations are harmonic, with the film held. One whose force constant is negative or under 0.05 eV/Å² is listed as soft, and is raised to that wherever it's used. The film's strain energy is that of its atoms as they stand, with the gas taken away, minus the relaxed film's. Two of the film's atoms count as bonded up to 0.33 Å beyond their covalent radii's sum, but not a metal to a metal, Si or Ge, nor two cations that only share an edge. A bond is listed as broken or made only if their distance also changes by more than 0.5 Å.", "cells_with_a_value": 5, "free_gas_in_r²SCAN+rVV10": {"bonds_Å": [1.017, 1.017, 1.018], "wavenumbers_per_cm": [1030, 1650, 1650, 3460, 3580, 3580]}, "median_energy_of_solution_eV": {"r²SCAN+rVV10": -0.38, "rev-vdW-DF2": -0.36, "PBE0-D3(BJ)": -0.38, "r²SCAN": -0.22}, "methods_with_dispersion_agree": {"on_the_sign": true, "spread_eV": 0.02, "as_a_percent_of_r²SCAN+rVV10's": 5}, "r²SCAN+rVV10's_median_with_the_gas's_zero-point_energy_eV": -0.33, "by_cell": {"cell 1": {"energy_above_the_free_gas_eV": {"r²SCAN+rVV10": -0.38, "rev-vdW-DF2": -0.36, "PBE0-D3(BJ)": -0.38, "r²SCAN": -0.22}, "r²SCAN+rVV10": {"zero-point_energy_above_the_free_gas's_eV": 0.05, "gas's_wavenumbers_per_cm": ["soft", 90, "soft", 140, 200, 290, 1090, 1640, 1660, 3430, 3540, 3550], "gas's_bonds_Å": [1.02, 1.02, 1.021], "nearest_contacts_Å": "H···O 2.30, H···H 2.41, H···O 2.47, N···H 2.64, H···O 2.80, H···H 2.81", "gas's_Bader_charge": 0.01, "from_its_centre_to_the_untouched_film's_nearest_atom_Å": 2.56, "film's_largest_move_Å": "H 0.33", "film's_strain_energy_eV": 0.03, "film's_bonds_changed": "none", "gas's_atoms_from_its_centre_Å": "N -0.04 -0.01 -0.06; H 0.43 -0.87 0.22; H 0.70 0.67 -0.21; H -0.54 0.32 0.77", "film's_atoms_within_4_Å_of_that_centre": "H -0.90 2.46 -0.39; H -1.75 0.32 -2.04; O 1.89 -2.62 -0.04; H -1.10 -3.04 -0.70; O 2.70 1.88 0.57; O 3.05 -0.67 1.21; C -1.78 3.10 -0.32; O 1.98 0.98 2.91; Si 3.12 0.84 1.76; H -2.36 2.78 0.56; C -1.98 0.36 -3.11; H -0.83 -1.07 3.46; O 0.36 -1.12 -3.73; Si 3.34 -2.06 0.43; H -2.39 2.92 -1.21"}}, "cell 2": {"energy_above_the_free_gas_eV": {"r²SCAN+rVV10": -0.44, "rev-vdW-DF2": -0.42, "PBE0-D3(BJ)": -0.44, "r²SCAN": -0.29}, "r²SCAN+rVV10": {"zero-point_energy_above_the_free_gas's_eV": 0.06, "gas's_wavenumbers_per_cm": [70, "soft", 90, 110, 250, 310, 1070, 1650, 1650, 3430, 3550, 3560], "gas's_bonds_Å": [1.019, 1.019, 1.02], "nearest_contacts_Å": "H···O 2.31, H···O 2.41, N···H 2.70, N···H 2.82, H···O 2.82, H···O 2.93", "gas's_Bader_charge": 0.0, "from_its_centre_to_the_untouched_film's_nearest_atom_Å": 2.77, "film's_largest_move_Å": "H 0.14", "film's_strain_energy_eV": 0.02, "film's_bonds_changed": "none", "gas's_atoms_from_its_centre_Å": "N 0.00 0.02 0.07; H 0.93 -0.21 -0.28; H -0.58 -0.80 -0.10; H -0.37 0.75 -0.54", "film's_atoms_within_4_Å_of_that_centre": "H 0.44 -0.35 2.71; H -1.39 1.52 2.00; O -1.67 2.39 -1.51; O 3.24 -0.25 -0.99; O 0.13 3.46 0.07; O 3.13 0.54 1.50; O 1.51 2.52 2.11; C 1.15 0.00 3.46; C -1.36 2.56 2.33; O -3.36 0.42 -1.54; Si 2.28 1.22 2.71; Si 0.18 3.34 1.70; H 1.45 -0.46 -3.48; Si 3.88 0.78 0.09"}}, "cell 3": {"energy_above_the_free_gas_eV": {"r²SCAN+rVV10": -0.38, "rev-vdW-DF2": -0.33, "PBE0-D3(BJ)": -0.36, "r²SCAN": -0.22}, "r²SCAN+rVV10": {"zero-point_energy_above_the_free_gas's_eV": 0.05, "gas's_wavenumbers_per_cm": ["soft", 90, 130, 140, 190, 280, 1090, 1650, 1650, 3430, 3540, 3550], "gas's_bonds_Å": [1.02, 1.02, 1.021], "nearest_contacts_Å": "H···O 2.39, H···O 2.42, H···H 2.50, N···H 2.53, H···H 2.64, H···H 2.76", "gas's_Bader_charge": 0.01, "from_its_centre_to_the_untouched_film's_nearest_atom_Å": 2.47, "film's_largest_move_Å": "H 0.28", "film's_strain_energy_eV": 0.03, "film's_bonds_changed": "none", "gas's_atoms_from_its_centre_Å": "N 0.05 -0.05 0.01; H 0.39 0.81 -0.43; H -0.74 -0.35 -0.56; H -0.35 0.24 0.90", "film's_atoms_within_4_Å_of_that_centre": "H 0.81 -2.37 -0.64; H 0.99 2.18 1.73; H 2.59 -0.90 -1.17; O -0.36 2.95 -1.17; O -2.25 -2.20 -0.96; H -2.42 -0.93 2.07; H 1.40 0.94 2.92; O -2.24 2.55 0.64; C 0.40 -3.26 -1.13; H -1.02 -1.38 3.08; Si -1.95 2.88 -0.92; O -2.57 1.72 -1.85; C 1.65 1.94 2.57; Si -1.33 -3.50 -0.58; H 0.46 -3.13 -2.21; C -2.07 -1.60 2.86; H -0.92 1.88 3.29; O 3.69 0.97 0.86; C 3.68 -1.04 -1.14"}}, "cell 4": {"energy_above_the_free_gas_eV": {"r²SCAN+rVV10": -0.35, "rev-vdW-DF2": -0.33, "PBE0-D3(BJ)": -0.33, "r²SCAN": -0.21}, "r²SCAN+rVV10": {"zero-point_energy_above_the_free_gas's_eV": 0.05, "gas's_wavenumbers_per_cm": ["soft", 70, 110, 180, 220, 230, 1050, 1640, 1650, 3430, 3540, 3560], "gas's_bonds_Å": [1.019, 1.02, 1.021], "nearest_contacts_Å": "H···H 2.64, H···H 2.66, N···H 2.68, H···O 2.71, H···O 2.72, H···O 2.77", "gas's_Bader_charge": 0.0, "from_its_centre_to_the_untouched_film's_nearest_atom_Å": 2.67, "film's_largest_move_Å": "H 0.30", "film's_strain_energy_eV": 0.03, "film's_bonds_changed": "none", "gas's_atoms_from_its_centre_Å": "N 0.06 0.02 0.03; H -0.29 0.71 -0.64; H 0.16 -0.86 -0.48; H -0.69 -0.14 0.70", "film's_atoms_within_4_Å_of_that_centre": "H 1.57 -1.21 1.87; H 1.98 0.49 -2.01; H 2.92 -0.70 0.19; H 0.60 0.16 -3.07; O -0.79 -2.96 0.96; C 1.69 0.09 -2.99; H -3.25 1.42 0.15; O -1.22 -1.42 3.04; C 1.46 -2.13 2.46; H 2.22 2.78 -0.32; H 1.80 1.74 2.61; Si -0.29 -2.65 2.47; O 1.68 -2.59 -2.02; H -3.70 0.08 -0.92; C 3.97 -0.40 0.11"}}, "cell 5": {"energy_above_the_free_gas_eV": {"r²SCAN+rVV10": -0.41, "rev-vdW-DF2": -0.38, "PBE0-D3(BJ)": -0.4, "r²SCAN": -0.26}, "r²SCAN+rVV10": {"zero-point_energy_above_the_free_gas's_eV": 0.05, "gas's_wavenumbers_per_cm": ["soft", 80, 100, 150, 210, 250, 1100, 1640, 1660, 3430, 3540, 3550], "gas's_bonds_Å": [1.019, 1.02, 1.021], "nearest_contacts_Å": "H···H 2.30, H···O 2.44, H···H 2.64, H···H 2.64, H···H 2.67, H···O 2.72", "gas's_Bader_charge": 0.0, "from_its_centre_to_the_untouched_film's_nearest_atom_Å": 2.71, "film's_largest_move_Å": "H 0.21", "film's_strain_energy_eV": 0.02, "film's_bonds_changed": "none", "gas's_atoms_from_its_centre_Å": "N 0.01 0.05 0.05; H -0.97 -0.03 -0.19; H 0.50 0.19 -0.84; H 0.29 -0.87 0.38", "film's_atoms_within_4_Å_of_that_centre": "H -1.52 -0.79 2.35; H -2.02 1.94 -0.78; H -0.75 2.95 0.57; H 2.96 0.21 1.13; O 2.58 -1.47 -1.42; H -0.07 -1.65 2.87; H 1.03 2.03 2.41; O 1.86 -2.67 0.84; H -3.18 0.76 -1.41; C -1.12 -1.45 3.12; C -2.80 1.78 -1.53; O -0.96 0.86 -3.44; Si 3.11 -1.97 0.04; O 1.06 -0.79 -3.47; O -1.33 -1.77 -3.15; C 3.74 -0.54 1.00; Si -0.48 -0.60 -3.90"}}}, "run_times": ["r²SCAN+rVV10 relaxation and vibrations of the free gas, in VASP (4 atoms): 650 s on 16 vCPUs (Intel Xeon).", "single points in r²SCAN+rVV10, then rev-vdW-DF2, then r²SCAN, then PBE0-D3(BJ), in VASP, 16 runs (4 to 148 atoms): 165 to 2,707 s each on 16 vCPUs (AMD EPYC, Intel Xeon).", "r²SCAN+rVV10 relaxation of the film alone, in VASP, 7 runs (144 atoms): 348 to 1,378 s each on 16 vCPUs (AMD EPYC, Intel Xeon).", "the search for sites and paths with the learned potential PET-MAD-S 1.6, 5 runs (148 atoms): 6,294 to 10,371 s each on 16 vCPUs (AMD EPYC).", "r²SCAN+rVV10 relaxation of the gas at a site, in VASP, 20 runs (148 atoms): 226 to 1,714 s each on 16 vCPUs (AMD EPYC, Intel Xeon).", "r²SCAN+rVV10 search for the saddle at a top, in VASP, 59 runs (148 atoms): 509 to 4,394 s each on 16 vCPUs (AMD EPYC, Intel Xeon).", "r²SCAN+rVV10 relaxations from both sides of the highest top, in VASP, 5 runs (148 atoms): 607 to 2,499 s each on 16 vCPUs (AMD EPYC, Intel Xeon).", "single points in r²SCAN+rVV10, in VASP, 10 runs (144 atoms): 332 to 712 s each on 16 vCPUs (AMD EPYC, Intel Xeon).", "r²SCAN+rVV10 vibrations of the gas in the held film, in VASP, 10 runs (148 atoms): 1,109 to 2,643 s each on 16 vCPUs (AMD EPYC, Intel Xeon)."]}